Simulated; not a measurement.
{"formula": "K2NaNbO4", "space_group": "I-4", "property": "refractive index and optical absorption", "method": {"name": "r²SCAN by independent particles, moved to HSE06's gap, without excitons, local fields, phonons or spin–orbit coupling", "program": "dft", "known_error": "In our tests on 54 crystals with direct gaps over 1.2 eV, it missed the refractive index measured below the gap by 3% on average, while Abbe numbers were about a quarter too high, and absorption near the edge was often only half the measured."}, "notes": ["The onsets share the error of HSE06's gap. In our tests on 35 oxides of early transition metals to which it gave over 4 eV, HSE06's gap was always wider than the measured one, mostly an edge of absorption, by 1.0 eV on average.", "The remaining notes are on the crystal's structure and ground state.", "In a wide-gap oxide of Ti, V, Nb, Ta, Mo or W, the gap in r²SCAN is typically 0 to 15% below the measured edge of absorption, by our tests."], "values": {"refractive_index_at_long_wavelengths": 1.69, "electronic_permittivity": 2.84, "refractive_index_at_589_nm": 1.71, "refractive_index_at_589_nm_by_polarisation": {"across c": 1.72, "along c": 1.7}, "birefringence_at_long_wavelengths": 0.018, "birefringence_at_589_nm": 0.019, "abbe_number": 40, "onset_of_direct_absorption_at_1_per_μm_eV": 6.3, "onset_above_band_gap_eV": 0.63, "onset_of_direct_absorption_at_10_per_μm_eV": 6.6, "direct_absorption_at_589_nm_per_μm": 0, "efficiency_of_an_ideal_solar_cell_0.5_μm_thick_by_direct_absorption_percent": 0.0}, "structure": {"cell": {"a": 6.164, "c": 7.542}, "sites": [["K", "2a", 0, 0, 0], ["K", "2c", 0, 0.5, 0.25], ["Na", "2b", 0, 0, 0.5], ["Nb", "2d", 0, 0.5, 0.75], ["O", "8g", 0.1547, 0.3032, 0.6132]], "relaxed_in": "r²SCAN", "starting_structure": "a calculated one from the Alexandria database"}, "ground_state": {"method": "r²SCAN", "program": "dft", "energy_above_hull_meV_per_atom": 33, "magnetic_order": "none"}, "notes_on_the_results": {"notes": ["Every transition is moved up by 0.94 eV, which makes the least direct gap 5.80 eV, as in HSE06. The band gap in HSE06 is 5.68 eV, and without phonons nothing is absorbed between the two.", "The transition across r²SCAN's least direct gap, at Γ, is weak: its Kane energy 2|p|²/m is 0.02 eV, as a mean over polarisations (0.03 across c and 0.00 along c). That is summed over the 2 transitions within about 0.03 eV of the lowest. The first transition at that point whose mean Kane energy is 1 eV or more lies 1.54 eV higher.", "Direct absorption that is under 1 per μm, but can still matter in a thick piece, begins at the least direct gap of 5.80 eV.", "The polarisations' onsets lie close together: their spread, from where one reaches 1 per μm to where all do, is 0.02 eV.", "Up to 13 eV, the mean ε₂, smoothed by 0.1 eV, has peaks of 5.5 at 7.3 eV, 5.2 at 8.9 eV, 3.1 at 10.6 eV and 1.2 at 12.5 eV."]}, "run_times": {"this_property": ["HSE06 single point with band energies (8 atoms, 45 k-points, bands at 5 k-points): 13 s on 16 vCPUs (Intel Xeon).", "r²SCAN single point with independent-particle optics (8 atoms, 5×5×5 k-mesh, 67 bands, k·p interpolation between the k-points): 41 s on 4 vCPUs (Intel Xeon).", "r²SCAN single point with independent-particle optics (8 atoms, 5×5×5 k-mesh, 1 k-point for the optics, 23 empty bands): 16 s on 4 vCPUs (Intel Xeon).", "Together these used 7.3 vCPU-minutes."]}}